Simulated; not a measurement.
{"formula": "C16H15NO5", "space_group": "P2_1", "property": "band gap", "method": {"name": "HSE06, without phonons or spin–orbit coupling, but for the values that name the coupling", "program": "dft", "known_error": "In our tests on crystals of molecules or rare-gas atoms, HSE06's gap was 2 to 4.6 eV narrower than our G₀W₀'s and 3.8 narrower than one measured band gap, though 0.3 above one edge of absorption."}, "notes": ["Coordinates of k are in the reciprocal axes of the conventional cell."], "structure": {"cell": {"a": 5.267, "b": 7.825, "c": 16.503, "beta": 94.09}, "sites": [["C", "2a", 0.0636, 0, 0.1108], ["C", "2a", 0.0981, 0.7029, 0.4848], ["C", "2a", 0.0981, 0.4658, 0.0537], ["C", "2a", 0.187, 0.4527, 0.1348], ["C", "2a", 0.2491, 0.1102, 0.324], ["C", "2a", 0.228, 0.5677, 0.0009], ["C", "2a", 0.2905, 0.8232, 0.523], ["C", "2a", 0.2938, 0.082, 0.7101], ["C", "2a", 0.371, 0.956, 0.3017], ["C", "2a", 0.4015, 0.2404, 0.3024], ["C", "2a", 0.3911, 0.4273, 0.3124], ["C", "2a", 0.3873, 0.0082, 0.632], ["C", "2a", 0.4048, 0.5406, 0.1637], ["C", "2a", 0.4124, 0.5037, 0.7321], ["C", "2a", 0.444, 0.6584, 0.0304], ["C", "2a", 0.4673, 0.1449, 0.889], ["H", "2a", 0.0423, 0.8611, 0.1057], ["H", "2a", 0.0714, 0.8963, 0.9672], ["H", "2a", 0.0898, 0.0361, 0.1744], ["H", "2a", 0.0873, 0.2181, 0.491], ["H", "2a", 0.0698, 0.1239, 0.351], ["H", "2a", 0.0817, 0.7227, 0.4191], ["H", "2a", 0.084, 0.3736, 0.1753], ["H", "2a", 0.1695, 0.573, 0.4958], ["H", "2a", 0.2305, 0.0394, 0.0797], ["H", "2a", 0.2014, 0.4679, 0.3266], ["H", "2a", 0.2991, 0.8278, 0.3071], ["H", "2a", 0.2983, 0.2131, 0.8664], ["H", "2a", 0.2613, 0.4342, 0.7578], ["H", "2a", 0.45, 0.1048, 0.59], ["H", "2a", 0.4599, 0.2398, 1.0109], ["O", "2a", 0.1074, 0.1622, 0.7275], ["O", "2a", 0.16, 0.5867, 0.9206], ["O", "2a", 0.2111, 0.8942, 0.5919], ["O", "2a", 0.39, 0.6769, 0.7319], ["O", "2a", 0.4961, 0.855, 0.4984], ["N", "2a", 0.4941, 0.5256, 0.2453]], "relaxed_in": "r²SCAN+rVV10", "starting_structure": "a measured one from the Crystallography Open Database"}, "values": {"band_gap_eV": 4.19, "gap_type": "indirect", "valence_top_at": "zone-boundary point k = (0, 0, 0.5)", "conduction_bottom_at": "zone-boundary point k = (0.5, 0, −0.5)", "least_direct_gap_eV": 4.22, "least_direct_gap_at": "zone-boundary point k = (0, 0, 0.5)", "band_gap_with_spin_orbit_eV": 4.19}, "ground_state": {"method": "r²SCAN+rVV10", "program": "dft", "energy_above_hull_meV_per_atom": 259, "band_gap_eV": 3.4, "magnetic_order": "none"}, "notes_on_the_results": {"notes": ["Spin–orbit coupling doesn't change the gap in r²SCAN on this structure, and so is taken not to change HSE06's.", "The remaining notes are on the crystal's structure and ground state.", "Its volume ends 9% smaller than in the measured structure from which it began. The calculation leaves out thermal and zero-point expansion."]}, "run_times": {"this_property": ["HSE06 single point with band energies (74 atoms, 8 k-points, bands at 5 k-points): 83 s on 16 vCPUs (Intel Xeon).", "r²SCAN single point, 2 runs (74 atoms): 13 s (12 k-points) and 25 s (64 k-points) on 16 vCPUs (Intel Xeon).", "r²SCAN single point with band energies, 2 runs (74 atoms, 12 k-points): 39 s (bands at 25 k-points) and 50 s (bands at 42 k-points) on 16 vCPUs (Intel Xeon).", "r²SCAN+SOC single point with band energies (74 atoms, 12 k-points, with a search for the band edges over many further k-points): 6.0 min on 16 vCPUs (Intel Xeon).", "Together these used 2.5 vCPU-hours.", "Of these, the runs added for a study of the band edges with spin–orbit coupling (methods run: r²SCAN, r²SCAN+SOC) used 2.2 vCPU-hours.", "A calculation may also rest on runs that weren't added for it."]}}